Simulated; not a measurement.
{"material": "amorphous GaTbO₃ on monolayer WSe₂", "family": "amorphous insulators on monolayer channels", "design": {"channel": "WSe2", "host": "Ga", "guest": "Tb", "share": 0.5, "nitrogen": 0}, "what": "one cell of amorphous GaTbO₃", "formula": "Ga22Tb22O66", "method": "Quenched from the melt with the learned potential PET-MAD, which also gave the vibrations, and relaxed with its cell in r²SCAN (our DFT code). The gap with vibrations is from one snapshot, so its difference from the gap at rest is noisy. A gap is at Γ. It passes over one filled level for every 20 anions, and up to as many empty ones that are spread over fewer than ten atoms. The optical permittivity is from r²SCAN in VASP.", "check_against_measurements": {"summary": "This method failed its check, against 20 barriers for holes by photoemission on MoS₂ and WS₂ of one or more layers. A change of insulator was 1.31 eV off (root mean square), where 0.5 was allowed and predicting no change gives 1.28. The values were 1.0 eV off, and the worst, one each of TiO₂ and ZnO, 2.5 eV. Three changes of channel on silica were 0.95 eV off, against 0.57. Six conduction edges by internal photoemission were from 0.4 eV too low to 1.4 eV too high. These figures are from before hydrogen was tethered to the anions in the melt. The channel's gap, which the barrier for electrons subtracts, is unchecked, as are the density, the permittivity and the bonds.", "properties": {}}, "known_limit": "Where our DFT code holds a lanthanide's 4f shell in the core, it uses pslibrary's PAW files with an added f projector. That projector was set by agreement with VASP, so a repeat in VASP isn't wholly independent.", "caveats": ["The learned potential treated Tb as Y. DFT has Tb with its 4f shell in the core, so the edges leave out any 4f levels.", "By our own rule, a cell is partly crystallised if its cations' strongest Bragg peak is over half a perfect crystal's. Glassy ones have 0.15 to 0.4 of it, and some lie between.", "The hybrid's gaps of these glasses can miss those of real films by about 2 eV either way. Silica's is 9.9 eV against a measured 8.9 (Afanas'ev and Stesmans, 2000)."], "quench_ps": 14.4, "partly_crystallised": false, "density_g_cm3": 6.708, "optical_permittivity_zz": 3.619, "gap_ev": {"r2scan": 3.399, "hse06": 4.452, "dielectric_dependent_pbe0": 5.435, "dielectric_dependent_pbe0_with_vibrations": 5.281}, "cations": {"Ga": {"anions_around": 4.318, "median_bond_angstrom": 1.87}, "Tb": {"anions_around": 6.455, "median_bond_angstrom": 2.32}}, "largest_force_left_ev_angstrom": 0.061, "structure_from_learned_potential": {"lattice_angstrom": [[11.46, 0.0, 0.0], [0.0, 11.46, 0.0], [0.0, 0.0, 11.46]], "sites_fractional": [["Ga", 0.4715, 0.8807, 0.4915], ["O", 0.9094, 0.4108, 0.0723], ["O", 0.7076, 0.9567, 0.8721], ["Ga", 0.8905, 0.0826, 0.5164], ["O", 0.8432, 0.6171, 0.4638], ["O", 0.8696, 0.5366, 0.8697], ["O", 0.0888, 0.3747, 0.5523], ["Tb", 0.5021, 0.3738, 0.4016], ["O", 0.3064, 0.5333, 0.6835], ["O", 0.6806, 0.9771, 0.1497], ["O", 0.3882, 0.745, 0.4828], ["O", 0.2829, 0.6746, 0.2375], ["O", 0.4578, 0.4927, 0.1666], ["O", 0.4271, 0.7174, 0.7328], ["Tb", 0.6974, 0.1848, 0.3716], ["Ga", 0.3323, 0.9641, 0.7169], ["Tb", 0.3765, 0.1092, 0.4125], ["O", 0.6665, 0.5398, 0.0268], ["Ga", 0.7071, 0.5455, 0.8727], ["Tb", 0.2309, 0.025, 0.129], ["O", 0.6251, 0.2661, 0.0234], ["Ga", 0.1534, 0.4931, 0.6424], ["Ga", 0.7177, 0.8118, 0.934], ["O", 0.4024, 0.0003, 0.5776], ["Tb", 0.2244, 0.736, 0.0572], ["O", 0.9697, 0.263, 0.7777], ["O", 0.7918, 0.0083, 0.4086], ["O", 0.6114, 0.8855, 0.5749], ["O", 0.3992, 0.6438, 0.9715], ["Tb", 0.8196, 0.6656, 0.6655], ["Tb", 0.3145, 0.1975, 0.9023], ["O", 0.8589, 0.4606, 0.6427], ["O", 0.5998, 0.3006, 0.2556], ["O", 0.7208, 0.7864, 0.3467], ["Ga", 0.262, 0.7014, 0.7116], ["Ga", 0.5282, 0.6168, 0.0709], ["O", 0.3777, 0.1346, 0.0732], ["Tb", 0.9056, 0.4254, 0.4623], ["O", 0.245, 0.0882, 0.7605], ["O", 0.262, 0.3208, 0.7527], ["O", 0.1392, 0.651, 0.6012], ["Tb", 0.8916, 0.6075, 0.0982], ["Ga", 0.393, 0.2865, 0.6551], ["O", 0.0634, 0.6225, 0.0246], ["O", 0.4833, 0.9547, 0.3497], ["Ga", 0.6729, 0.425, 0.6219], ["Ga", 0.0885, 0.9648, 0.3809], ["Tb", 0.8364, 0.8867, 0.2154], ["Tb", 0.4468, 0.3057, 0.1226], ["O", 0.4454, 0.3579, 0.9201], ["Ga", 0.4629, 0.779, 0.8754], ["O", 0.2324, 0.3632, 0.0083], ["O", 0.2227, 0.8549, 0.6824], ["Tb", 0.6104, 0.0323, 0.7244], ["Ga", 0.7391, 0.8724, 0.482], ["Ga", 0.0461, 0.6356, 0.866], ["O", 0.6978, 0.6975, 0.8193], ["Ga", 0.8692, 0.1305, 0.7943], ["O", 0.8153, 0.1995, 0.1964], ["O", 0.0647, 0.5441, 0.3839], ["O", 0.2081, 0.6746, 0.8614], ["O", 0.7135, 0.3622, 0.4777], ["O", 0.8591, 0.8323, 0.5781], ["O", 0.8026, 0.0913, 0.646], ["O", 0.4852, 0.1935, 0.757], ["O", 0.5685, 0.7847, 0.9965], ["O", 0.3427, 0.8812, 0.0943], ["O", 0.653, 0.5846, 0.6175], ["O", 0.9895, 0.0168, 0.2616], ["O", 0.0471, 0.0411, 0.5249], ["O", 0.0073, 0.0242, 0.7714], ["O", 0.2876, 0.2412, 0.5335], ["Tb", 0.4699, 0.5981, 0.5837], ["O", 0.9456, 0.7306, 0.2376], ["Tb", 0.5144, 0.8846, 0.1745], ["Tb", 0.0623, 0.306, 0.0513], ["Tb", 0.3026, 0.4837, 0.8802], ["O", 0.3355, 0.5087, 0.4118], ["O", 0.0803, 0.2723, 0.2449], ["Tb", 0.0345, 0.8679, 0.6515], ["Tb", 0.2198, 0.6785, 0.4166], ["O", 0.7833, 0.5262, 0.2561], ["O", 0.9029, 0.2202, 0.4246], ["O", 0.7084, 0.176, 0.8297], ["O", 0.9697, 0.7372, 0.7724], ["O", 0.0694, 0.8109, 0.4325], ["O", 0.5573, 0.5677, 0.3968], ["O", 0.3539, 0.2797, 0.3027], ["Ga", 0.9548, 0.1759, 0.2724], ["Ga", 0.9307, 0.4168, 0.7796], ["O", 0.5363, 0.701, 0.2105], ["O", 0.6634, 0.4136, 0.7886], ["Tb", 0.2023, 0.367, 0.3798], ["O", 0.1108, 0.903, 0.0214], ["Ga", 0.4254, 0.602, 0.2842], ["O", 0.4519, 0.9355, 0.8221], ["Ga", 0.7042, 0.6239, 0.3557], ["Ga", 0.5857, 0.289, 0.8625], ["Tb", 0.1302, 0.1984, 0.6626], ["Ga", 0.969, 0.679, 0.3825], ["O", 0.1432, 0.1377, 0.9888], ["O", 0.8196, 0.783, 0.0505], ["O", 0.4987, 0.3983, 0.6011], ["O", 0.5377, 0.1914, 0.4631], ["Ga", 0.0461, 0.0174, 0.9311], ["O", 0.9075, 0.1019, 0.9606], ["O", 0.0805, 0.4871, 0.7906], ["Tb", 0.7358, 0.3775, 0.1399], ["Tb", 0.7276, 0.101, 0.0173], ["O", 0.2269, 0.0132, 0.3256]]}, "structure_after_r2scan": {"lattice_angstrom": [[11.444, -0.034, -0.124], [-0.034, 11.502, -0.111], [-0.124, -0.111, 11.448]], "sites_fractional": [["Ga", 0.4747, 0.8817, 0.4907], ["O", 0.9034, 0.4089, 0.0622], ["O", 0.7086, 0.9584, 0.8734], ["Ga", 0.8917, 0.0845, 0.5165], ["O", 0.8444, 0.6172, 0.4661], ["O", 0.8695, 0.5432, 0.8656], ["O", 0.0865, 0.3755, 0.5498], ["Tb", 0.5043, 0.3745, 0.4007], ["O", 0.3045, 0.532, 0.6837], ["O", 0.6824, 0.9811, 0.1535], ["O", 0.3935, 0.7451, 0.481], ["O", 0.2858, 0.6741, 0.2385], ["O", 0.4612, 0.4931, 0.1685], ["O", 0.4269, 0.7156, 0.7378], ["Tb", 0.6962, 0.1809, 0.3694], ["Ga", 0.3336, 0.9646, 0.714], ["Tb", 0.3753, 0.1096, 0.4137], ["O", 0.6677, 0.542, 0.0253], ["Ga", 0.7058, 0.5483, 0.8709], ["Tb", 0.2329, 0.0238, 0.1285], ["O", 0.6211, 0.2636, 0.0212], ["Ga", 0.1502, 0.495, 0.641], ["Ga", 0.7172, 0.8142, 0.9338], ["O", 0.4095, 0.0021, 0.5798], ["Tb", 0.2251, 0.7343, 0.059], ["O", 0.9722, 0.2659, 0.7842], ["O", 0.7935, 0.0057, 0.409], ["O", 0.6153, 0.8858, 0.5754], ["O", 0.3977, 0.643, 0.9745], ["Tb", 0.8212, 0.6656, 0.668], ["Tb", 0.3127, 0.1948, 0.9006], ["O", 0.8581, 0.4567, 0.6422], ["O", 0.5985, 0.2957, 0.2533], ["O", 0.7226, 0.7855, 0.3463], ["Ga", 0.2619, 0.7, 0.713], ["Ga", 0.5285, 0.6158, 0.0718], ["O", 0.3794, 0.1311, 0.0722], ["Tb", 0.9043, 0.4254, 0.4595], ["O", 0.2422, 0.0865, 0.7527], ["O", 0.2614, 0.3203, 0.7517], ["O", 0.1364, 0.6506, 0.6004], ["Tb", 0.8904, 0.6072, 0.0947], ["Ga", 0.3914, 0.2883, 0.6552], ["O", 0.0633, 0.6206, 0.0239], ["O", 0.4865, 0.9565, 0.3515], ["Ga", 0.6749, 0.4219, 0.6228], ["Ga", 0.0878, 0.964, 0.3826], ["Tb", 0.8374, 0.886, 0.2192], ["Tb", 0.4459, 0.3042, 0.1225], ["O", 0.4431, 0.3594, 0.9208], ["Ga", 0.4591, 0.7829, 0.8804], ["O", 0.2251, 0.3563, 0.0038], ["O", 0.2277, 0.8517, 0.6756], ["Tb", 0.6088, 0.0331, 0.7235], ["Ga", 0.7416, 0.8724, 0.4829], ["Ga", 0.0456, 0.6385, 0.8661], ["O", 0.6981, 0.6987, 0.8192], ["Ga", 0.8692, 0.1343, 0.7956], ["O", 0.816, 0.203, 0.1949], ["O", 0.0652, 0.5442, 0.3811], ["O", 0.2074, 0.6782, 0.8617], ["O", 0.7116, 0.3606, 0.476], ["O", 0.8601, 0.8316, 0.5806], ["O", 0.8037, 0.0973, 0.6439], ["O", 0.484, 0.1944, 0.7558], ["O", 0.5703, 0.7855, 0.9976], ["O", 0.3455, 0.8813, 0.0893], ["O", 0.6532, 0.58, 0.6217], ["O", 0.988, 0.0176, 0.2641], ["O", 0.0486, 0.0434, 0.5263], ["O", 0.0009, 0.0232, 0.7744], ["O", 0.2844, 0.2417, 0.5317], ["Tb", 0.4692, 0.5974, 0.586], ["O", 0.946, 0.7282, 0.2389], ["Tb", 0.5176, 0.885, 0.1757], ["Tb", 0.0527, 0.2945, 0.0436], ["Tb", 0.2966, 0.4816, 0.8824], ["O", 0.3364, 0.5103, 0.4126], ["O", 0.0787, 0.2703, 0.2402], ["Tb", 0.0366, 0.87, 0.6533], ["Tb", 0.2203, 0.6809, 0.4168], ["O", 0.7856, 0.5255, 0.2579], ["O", 0.9038, 0.2199, 0.4249], ["O", 0.7098, 0.1773, 0.8294], ["O", 0.9721, 0.7427, 0.7754], ["O", 0.0685, 0.8121, 0.4346], ["O", 0.5599, 0.5692, 0.3982], ["O", 0.3531, 0.2786, 0.3025], ["Ga", 0.9544, 0.176, 0.273], ["Ga", 0.9302, 0.4185, 0.7816], ["O", 0.5388, 0.7014, 0.2116], ["O", 0.6645, 0.4121, 0.7898], ["Tb", 0.2017, 0.3676, 0.3793], ["O", 0.1086, 0.9007, 0.0232], ["Ga", 0.4286, 0.6039, 0.2863], ["O", 0.4506, 0.9376, 0.8243], ["Ga", 0.7051, 0.6244, 0.3553], ["Ga", 0.5838, 0.2904, 0.8617], ["Tb", 0.1268, 0.2013, 0.6601], ["Ga", 0.9685, 0.6771, 0.3836], ["O", 0.1465, 0.1306, 0.985], ["O", 0.8207, 0.7844, 0.0502], ["O", 0.4982, 0.3968, 0.6019], ["O", 0.5389, 0.1919, 0.4635], ["Ga", 0.0423, 0.0136, 0.933], ["O", 0.9119, 0.111, 0.9656], ["O", 0.0801, 0.4897, 0.7891], ["Tb", 0.7338, 0.3785, 0.1386], ["Tb", 0.729, 0.1023, 0.0189], ["O", 0.2266, 0.0053, 0.3261]]}, "run_times": ["r²SCAN and HSE06 on the channel in our DFT code, 2 runs (3 to 12 atoms): 24 to 45 s each on 16 vCPUs (AMD EPYC, Intel Xeon).", "melt, quench and vibrations of the glass with PET-MAD, 6 runs (110 atoms): 2,431 to 2,535 s each on 4 vCPUs (AMD EPYC).", "r²SCAN relaxation of the glass in our DFT code, 6 runs (110 atoms): 120 to 667 s each on 16 vCPUs (AMD EPYC).", "levels of the glass in our DFT code, once with HSE06 and twice with dielectric-dependent PBE0, 6 runs (110 atoms): 600 to 714 s each on 16 vCPUs (AMD EPYC, Intel Xeon).", "melt and quench of the film with PET-MAD, 16 runs (142 atoms): 2,154 to 3,027 s each on 4 vCPUs (AMD EPYC).", "relaxation of the sheet on the film with PET-MAD and D3, 16 runs (178 atoms): 396 to 761 s each on 4 vCPUs (AMD EPYC).", "r²SCAN+rVV10 relaxation of the stack in our DFT code, 15 runs (178 atoms): 100 to 294 s each on 16 vCPUs (AMD EPYC, Intel Xeon).", "r²SCAN+rVV10 relaxation of the stack in our DFT code, with no result as it stopped with an error, 2 runs: 269 to 291 s each on 16 vCPUs (AMD EPYC)."]}